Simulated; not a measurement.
{"formula": "P2Te2S9", "space_group": "Cc", "property": "relaxed structure and formation energy", "method": {"name": "r²SCAN+rVV10", "program": "dft"}, "notes": ["A learned potential took the relaxation's first steps, and DFT finished it. No distortion of lower symmetry was looked for, except any that an order of spins or orbitals brings, so the crystal may be unstable against one.", "The values with spin–orbit coupling rest on a further run, with no atom moved. All the others leave it out.", "The hull is built from a list of measured and predicted phases of these elements, in the same method. Most of those were relaxed by a learned potential and then loosely by DFT, which in a few left the potential's cell as it was.", "A label such as P1 counts that element's sites, in the structure's order.", "Our list of phases has no other structure of this formula, so none was compared.", "The gap in r²SCAN+rVV10 is typically 20 to 30% too narrow, by our tests."], "values": {"formation_energy_eV_per_atom": -0.064, "energy_above_hull_meV_per_atom": 56, "cohesive_energy_eV_per_atom": 3.12, "band_gap_eV": 1.47, "gap_is_direct": false, "least_direct_gap_eV": 1.6, "density_g_per_cm3": 3.19, "volume_Å3_per_atom": 24.25, "magnetic_order": "none", "formation_energy_with_spin_orbit_eV_per_atom": -0.06, "band_gap_with_spin_orbit_eV": 1.43, "least_direct_gap_with_spin_orbit_eV": 1.52, "dimensions_of_bonding": 3, "is_polar": true, "nearest_neighbours_Å": {"P–S": 1.97, "Te–S": 2.42}, "neighbours": {"P1 and P2": "4 S at 1.97 to 2.13 Å", "Te1 and Te2": "4 S (3 at 2.42 to 2.55 and 1 at 2.90 to 2.91 Å)", "S1 and S5": "1 P at 1.99 to 2.03 Å and 1 Te at 2.90 to 2.91 Å (P–S–Te 86 to 116°)", "S2": "2 Te at 2.49 and 2.52 Å (116° apart)", "S3, S4, S6 and S8": "1 P at 2.09 to 2.13 Å and 1 Te at 2.42 to 2.55 Å (P–S–Te 97 to 109°)", "S7 and S9": "1 P at 1.97 to 2.01 Å"}, "lowest_mixture_of_other_formulas": [{"formula": "P2S7", "space_group": "P-1", "share_of_atoms": 0.692, "formation_energy_eV_per_atom": -0.174, "structure_is_from": "the Materials Project"}, {"formula": "S", "share_of_atoms": 0.154}, {"formula": "Te", "share_of_atoms": 0.154}], "energy_above_that_mixture_meV_per_atom": 56}, "structure": {"cell": {"a": 6.777, "b": 16.405, "c": 11.543, "beta": 100.61}, "sites": [["P", "4a", 0, 0.1048, 0], ["P", "4a", 0.0895, 0.1822, 0.6116], ["Te", "4a", 0.3804, 0.2143, 0.3243], ["Te", "4a", 0.4237, 0.012, 0.5578], ["S", "4a", 0.0376, 0.1822, 0.436], ["S", "4a", 0.0514, 0.4159, 0.8929], ["S", "4a", 0.1015, 0.2245, 0.9933], ["S", "4a", 0.1328, 0.2988, 0.6866], ["S", "4a", 0.1326, 0.0745, 0.1666], ["S", "4a", 0.1574, 0.0285, 0.899], ["S", "4a", 0.2098, 0.4017, 0.4382], ["S", "4a", 0.3771, 0.1347, 0.6743], ["S", "4a", 0.3857, 0.373, 0.1913]], "relaxed_in": "r²SCAN+rVV10", "before_relaxation": {"source": "a calculated one from the Open Quantum Materials Database", "space_group": "Cc", "cell": {"a": 6.948, "b": 16.587, "c": 11.7, "beta": 99.51}, "sites": [["P", "4a", 0, 0.1036, 0], ["P", "4a", 0.0855, 0.1843, 0.6092], ["Te", "4a", 0.3805, 0.2182, 0.32], ["Te", "4a", 0.411, 0.0142, 0.5473], ["S", "4a", 0.034, 0.1855, 0.4368], ["S", "4a", 0.045, 0.4135, 0.8898], ["S", "4a", 0.0974, 0.2223, 0.9867], ["S", "4a", 0.1287, 0.2995, 0.6857], ["S", "4a", 0.1376, 0.0776, 0.1632], ["S", "4a", 0.1435, 0.0244, 0.8968], ["S", "4a", 0.216, 0.4029, 0.4448], ["S", "4a", 0.3629, 0.1338, 0.6694], ["S", "4a", 0.3817, 0.3681, 0.1915]]}}, "notes_on_the_results": {"notes": ["Through its 4 S, P1 shares an edge with 1 Te, and a corner with 1 Te. Through its 4 S, P2 shares corners with 3 Te. Through its 4 S, Te1 shares corners with 3 P and 1 Te (Te–S–Te 116°). Through its 4 S, Te2 shares an edge with 1 P, and corners with 1 P and 1 Te (Te–S–Te 116°).", "The formation energy is relative to black P (measured enthalpies usually start from red P or else from white P, which lies higher), trigonal Te and orthorhombic S₈.", "No moments survive from a start with parallel spins.", "The band gap is indirect, from Γ to the zone-boundary point k = (0.5, 0.5, 0). The least direct gap lies at the zone-boundary point k = (0.5, 0.5, 0). Here k is in the reciprocal axes of the conventional cell."], "on_the_method": {"known_error": "On compounds with a large volume per atom in our tests, it missed measured formation enthalpies by 0.06 eV per atom and volumes by 1.7% on average. Its competing phases and elements may have used any of our builds. Put on one zero, their energies agreed within 0.13 meV per atom in nine of ten, but about one magnetic run in fifty ended in another state."}}, "run_times": {"relaxation_and_ground_state": ["The learned potential PET-MAD, first guess at the structure, which DFT may not use (26 atoms): 18 s on 4 vCPUs (AMD EPYC).", "r²SCAN+rVV10 single point, 2 runs (26 atoms): 18 s (72 k-points) and 21 s (16 k-points, spin-polarised) on 16 vCPUs (AMD EPYC).", "r²SCAN+rVV10 single point (26 atoms, 12 k-points): 16 s on 4 vCPUs (AMD EPYC).", "r²SCAN+rVV10 relaxation (26 atoms, 16 k-points, 12 steps): 36 s on 16 vCPUs (AMD EPYC).", "r²SCAN+rVV10 single point with band energies, 2 runs (26 atoms, 16 k-points): 21 s (bands at 43 k-points) and 30 s (bands at 46 k-points) on 16 vCPUs (AMD EPYC).", "r²SCAN+rVV10+SOC single point with band energies (26 atoms, 12 k-points, bands at 10 k-points): 29 s on 16 vCPUs (AMD EPYC).", "Together these used 44 vCPU-minutes."]}}